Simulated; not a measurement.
{"formula": "La3IrAl3Si2", "space_group": "P-62m", "property": "optical response and colour of a metal", "method": {"name": "r²SCAN", "program": "dft", "known_error": "In our tests on 21 metals, its reflectance near 633 nm missed the measured one by 4 percentage points in the median, but by 19 to 28 in copper, TiN and AuAl₂, and in an earlier test by 38 in VN."}, "notes": ["The spectrum is that of independent particles, without local fields or spin–orbit coupling. The free electrons' damping isn't calculated, but taken as 0.1 eV. The transitions between bands are smeared by 0.1 eV, and their lifetimes, which would smooth peaks and dips, are left out.", "A reflectance is a flat surface's at normal incidence, and the colour is that of its mirror reflection in daylight. They and ε are means over polarisations. The film is free-standing and has that mean ε, and the sunlight is AM1.5G. The sphere is far smaller than the wavelength, and a value for a range is a mean over photon energy.", "r²SCAN misplaces the f levels of La, so the transitions from or to them are unreliable.", "The lowest plasmon is taken as the first energy at which ε₁ rises through zero with an ε₂ under 2, or under 5 if that zero is sharp. The strongest peak of energy loss can lie far higher. Over 8 eV ε₁ often grazes zero, so the plasmon can be many eV wide, and another zero could have counted. Its energy hasn't been tested against measurement."], "values": {"unscreened_plasma_energy_of_free_electrons_eV": 2.55, "least_unscreened_plasma_energy_over_polarisations_eV": 2.27, "polarisation_of_plasmon_and_onset": "along c", "lowest_plasmon_eV": 14.06, "interband_onset_eV": null, "reflectance_percent": {"450 nm": 52, "550 nm": 52, "633 nm": 50, "650 nm": 50}, "permittivity_at_633_nm": {"ε1": 11, "ε2": 22}, "interband_ε2": {"0.5 eV": 6.7, "0.75 eV": 11, "1 eV": 15, "1.25 eV": 18, "1.5 eV": 24, "2 eV": 22, "3 eV": 21, "5 eV": 8.7}, "colour_CIELAB": {"L*": 77, "a*": -2, "b*": -1, "C*": 2}, "sunlight_absorbed_by_an_opaque_piece_percent": 49, "daylight_through_a_10_nm_film_percent": 19, "width_of_hyperbolic_range_eV": 0.03, "absorption_of_a_small_sphere_in_water_um2_per_um3": {"400 to 700 nm": 10, "700 to 1350 nm": 3.2}, "mean_interband_ε2_from_800_to_2500_nm": 16}, "structure": {"cell": {"a": 7.255, "c": 4.374}, "sites": [["La", "3f", 0.4135, 0, 0], ["Ir", "1a", 0, 0, 0], ["Al", "3g", 0.7805, 0, 0.5], ["Si", "2d", "1/3", "2/3", 0.5]], "relaxed_in": "r²SCAN", "starting_structure": "a calculated one from the Alexandria database"}, "ground_state": {"method": "r²SCAN", "program": "dft", "energy_above_hull_meV_per_atom": 46, "magnetic_order": "none"}, "notes_on_the_results": {"notes": ["The free electrons' plasma energy is 2.55 eV (2.3 across c and 3.0 along c). The plasmon is given for light polarised along c, where the crystal conducts best. That polarisation's ε₁ first rises through zero at 0.58 eV, but with an ε₂ of 5.3 that is too damped to count as a plasmon. The lowest zero that is sharp, or has little loss, is the plasmon at 14.06 eV.", "Up to 8 eV, the mean ε₂ of the transitions between bands has a local peak of 26 at 1.6 eV. For light polarised along c, the ε₂ of the transitions between bands is already over 1 at 0.3 eV, the lowest energy that is looked at, so no onset is given. But it falls under 1 higher up. Counting only energies below 5 eV, it stays there longest from 0.33 eV, and that stretch ends at 0.62 eV. A clear window, in which it stays under 1 just above the plasmon, is looked for only where the plasmon lies under 5 eV.", "At 633 nm, depending on the polarisation, it reflects 53% across c and 45% along c, a contrast of 8 points.", "The absorption of a small sphere of it in water has no strong, clear peak between 0.5 and 5 eV, but rises to 59 μm² per μm³ by 5 eV. The sphere's plasmon needs ε₁ near −3.5 and a small ε₂.", "From 3.05 eV to 3.26 eV, ε₁ is negative for one polarisation and positive for another, and that is the widest of several such stretches. But to count as hyperbolic it has to be larger in size than ε₂ in both, and no such range is 0.05 eV wide. Within that stretch it comes nearest at 3.16 eV, where ε is −2.6 + 19i across c and 1.4 + 20i along c."]}, "run_times": {"this_property": ["r²SCAN single point with independent-particle optics (9 atoms, 360 k-points, 134 bands, k·p interpolation between the k-points): 83 s on 4 vCPUs (AMD EPYC)."]}}